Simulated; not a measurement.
{"material": "amorphous Mg₀.₈Zn₀.₂O₀.₇₃N₀.₁₈ on GaN", "family": "amorphous insulators on GaN and silicon carbide", "design": {"channel": "GaN", "host": "Mg", "guest": "Zn", "share": 0.2, "nitrogen": 0.2}, "what": "one cell of amorphous Mg₀.₈Zn₀.₂O₀.₇₃N₀.₁₈", "formula": "Mg60Zn15N14O54", "method": "Quenched from the melt with the learned potential PET-MAD, which also gave the vibrations, and relaxed with its cell in r²SCAN (our DFT code). The gap with vibrations is from one snapshot, so its difference from the gap at rest is noisy. A gap is at Γ. It passes over one filled level for every 20 anions, and up to as many empty ones that are spread over fewer than ten atoms. The optical permittivity is from r²SCAN in VASP.", "check_against_measurements": {"summary": "Barriers for holes were compared with 18 photoemission values from three groups, mostly of simple oxides on GaN. A change of insulator within one group's values was 0.63 eV off, against 1.03 eV for predicting no change, but among the metal oxides alone it was hardly better than predicting no change. Barriers for electrons failed the same check (1.6 eV off, no better than no change), and oxynitrides, the interface's own dipole and the other properties are unchecked.", "properties": {"barrier for holes": {"bar": "missed, with an error in a change of 0.63 eV, where 0.5 was allowed and predicting no change gives 1.03", "least_change_taken_as_resolved": "0.65 eV"}}, "failed": {"barrier for electrons": "an error in a change of 1.63 eV, against a bar of 0.50 and 1.60 for predicting no change"}}, "caveats": ["The hybrid's gaps of these glasses can miss those of real films by about 2 eV either way. Silica's is 9.9 eV against a measured 8.9 (Afanas'ev and Stesmans, 2000), and MgO's barriers on GaN are 2.3 eV for holes and 0.1 for electrons, against a measured 1.2 and 2.8 (Supardan and colleagues, 2019)."], "caution": "Some of these results are doubtful; see the notes after them.", "quench_ps": 14.7, "partly_crystallised": false, "density_g_cm3": 3.256, "optical_permittivity_zz": 3.637, "gap_ev": {"r2scan": 1.763, "hse06": 2.545, "dielectric_dependent_pbe0": 3.453, "dielectric_dependent_pbe0_with_vibrations": 3.246}, "cations": {"Mg": {"anions_around": 4.217, "median_bond_angstrom": 2.026}, "Zn": {"anions_around": 3.2, "median_bond_angstrom": 1.953}}, "largest_force_left_ev_angstrom": 0.049, "structure_from_learned_potential": {"lattice_angstrom": [[12.13, 0.0, 0.0], [0.0, 12.13, 0.0], [0.0, 0.0, 12.13]], "sites_fractional": [["N", 0.6042, 0.0733, 0.4599], ["Mg", 0.9665, 0.0878, 0.3923], ["O", 0.3691, 0.1037, 0.1017], ["N", 0.5355, 0.7736, 0.5041], ["O", 0.922, 0.6415, 0.8405], ["Zn", 0.7667, 0.0907, 0.9878], ["N", 0.764, 0.1965, 0.0956], ["Mg", 0.9634, 0.6226, 0.4935], ["O", 0.7741, 0.2312, 0.855], ["O", 0.6306, 0.4829, 0.5727], ["O", 0.0187, 0.6322, 0.0557], ["Zn", 0.193, 0.2709, 0.7419], ["O", 0.4509, 0.7101, 0.2335], ["Mg", 0.7956, 0.5314, 0.8539], ["O", 0.4782, 0.5927, 0.6999], ["O", 0.5028, 0.0538, 0.865], ["Mg", 0.5117, 0.0242, 0.1654], ["O", 0.8226, 0.4494, 0.7243], ["Mg", 0.97, 0.431, 0.6678], ["N", 0.2205, 0.5881, 0.2592], ["Zn", 0.8552, 0.449, 0.2911], ["Mg", 0.7148, 0.8582, 0.1563], ["Mg", 0.6861, 0.8599, 0.9399], ["O", 0.4239, 0.8419, 0.7255], ["O", 0.9001, 0.4334, 0.5128], ["Mg", 0.526, 0.7262, 0.7822], ["Mg", 0.0964, 0.045, 0.6533], ["Mg", 0.1779, 0.8133, 0.5074], ["Mg", 0.7128, 0.7742, 0.4969], ["Mg", 0.6077, 0.4134, 0.4317], ["N", 0.201, 0.6762, 0.8232], ["Mg", 0.6584, 0.2948, 0.1756], ["Mg", 0.3688, 0.1245, 0.9265], ["Mg", 0.8457, 0.2947, 0.4415], ["O", 0.7752, 0.9156, 0.5472], ["N", 0.2891, 0.1197, 0.3773], ["O", 0.4304, 0.0429, 0.6181], ["Zn", 0.3972, 0.7543, 0.5894], ["Mg", 0.4449, 0.2642, 0.1392], ["O", 0.8221, 0.6672, 0.5655], ["O", 0.0359, 0.7541, 0.5704], ["Mg", 0.516, 0.7356, 0.0872], ["Mg", 0.544, 0.1764, 0.59], ["Mg", 0.1339, 0.2881, 0.0195], ["Mg", 0.3353, 0.5745, 0.7713], ["Zn", 0.696, 0.9654, 0.3865], ["Mg", 0.5164, 0.4788, 0.9823], ["O", 0.1002, 0.437, 0.9569], ["O", 0.0733, 0.5294, 0.5931], ["N", 0.2744, 0.9741, 0.8938], ["O", 0.3666, 0.5151, 0.9296], ["Mg", 0.2297, 0.4765, 0.5804], ["Mg", 0.9493, 0.9425, 0.8537], ["Zn", 0.2006, 0.2431, 0.457], ["Mg", 0.254, 0.4086, 0.8904], ["Mg", 0.3954, 0.3782, 0.3959], ["Mg", 0.9701, 0.477, 0.0512], ["O", 0.0314, 0.0668, 0.7972], ["Mg", 0.6218, 0.1559, 0.8125], ["O", 0.1921, 0.1767, 0.6119], ["O", 0.9624, 0.3777, 0.1765], ["Mg", 0.5392, 0.7955, 0.3325], ["Mg", 0.3179, 0.9578, 0.7254], ["Mg", 0.0784, 0.5938, 0.9019], ["O", 0.0184, 0.2915, 0.7277], ["O", 0.4855, 0.515, 0.4001], ["O", 0.0171, 0.1726, 0.9938], ["Zn", 0.2938, 0.072, 0.5364], ["O", 0.8133, 0.4737, 0.0086], ["O", 0.2105, 0.9412, 0.6034], ["N", 0.7172, 0.8223, 0.3226], ["Zn", 0.8083, 0.0966, 0.2188], ["Mg", 0.5222, 0.599, 0.5341], ["Mg", 0.7551, 0.0797, 0.5535], ["Mg", 0.142, 0.6655, 0.6633], ["Mg", 0.0593, 0.6236, 0.2322], ["O", 0.9878, 0.9258, 0.3909], ["O", 0.8048, 0.2314, 0.5829], ["Mg", 0.5099, 0.9444, 0.5022], ["Mg", 0.9434, 0.1992, 0.8437], ["O", 0.154, 0.9949, 0.1655], ["Zn", 0.2227, 0.8214, 0.8823], ["O", 0.3989, 0.3902, 0.2292], ["Zn", 0.9651, 0.2104, 0.6043], ["Mg", 0.294, 0.7324, 0.2209], ["Mg", 0.7803, 0.5145, 0.5839], ["Mg", 0.2415, 0.4234, 0.2461], ["O", 0.9094, 0.8736, 0.7192], ["O", 0.0222, 0.7797, 0.2225], ["O", 0.7937, 0.9765, 0.894], ["O", 0.971, 0.0626, 0.5576], ["Mg", 0.5656, 0.45, 0.7214], ["Mg", 0.92, 0.2374, 0.1067], ["Mg", 0.6578, 0.2003, 0.3694], ["Mg", 0.7079, 0.3438, 0.9608], ["O", 0.85, 0.9513, 0.1638], ["O", 0.5114, 0.2767, 0.4513], ["O", 0.1845, 0.2824, 0.1755], ["Mg", 0.0961, 0.778, 0.0791], ["Mg", 0.7587, 0.9282, 0.7211], ["Zn", 0.322, 0.6634, 0.9757], ["O", 0.8072, 0.1268, 0.3781], ["Mg", 0.2707, 0.9504, 0.0653], ["O", 0.4672, 0.9543, 0.3182], ["Mg", 0.1476, 0.0946, 0.8999], ["N", 0.2611, 0.7838, 0.0627], ["O", 0.2601, 0.4311, 0.7289], ["Mg", 0.5402, 0.962, 0.7306], ["Mg", 0.4588, 0.9028, 0.9349], ["O", 0.4684, 0.7352, 0.9321], ["O", 0.9796, 0.1328, 0.2238], ["O", 0.2343, 0.8315, 0.354], ["N", 0.2722, 0.6603, 0.5541], ["Zn", 0.3141, 0.9626, 0.348], ["Mg", 0.9079, 0.7337, 0.9819], ["N", 0.2263, 0.3979, 0.4297], ["Mg", 0.9964, 0.0076, 0.1048], ["O", 0.0151, 0.2594, 0.4229], ["O", 0.0041, 0.8735, 0.9873], ["Mg", 0.2373, 0.1323, 0.2093], ["Mg", 0.7481, 0.306, 0.7098], ["N", 0.2437, 0.2374, 0.897], ["O", 0.5521, 0.1773, 0.2355], ["O", 0.6372, 0.4763, 0.8689], ["Mg", 0.9077, 0.7206, 0.6971], ["Mg", 0.4674, 0.5467, 0.2406], ["Zn", 0.2572, 0.6086, 0.4063], ["N", 0.7289, 0.3584, 0.3249], ["O", 0.757, 0.7405, 0.0341], ["O", 0.9697, 0.55, 0.3434], ["Zn", 0.7148, 0.5878, 0.0646], ["Zn", 0.0524, 0.2725, 0.2664], ["O", 0.5632, 0.3326, 0.0458], ["O", 0.5669, 0.5743, 0.1054], ["Mg", 0.4649, 0.1316, 0.3692], ["O", 0.6632, 0.0596, 0.6911], ["Mg", 0.0507, 0.4295, 0.4426], ["Mg", 0.105, 0.8966, 0.2885], ["Mg", 0.9381, 0.8993, 0.5507], ["O", 0.6419, 0.8372, 0.7879], ["Mg", 0.888, 0.8475, 0.2887], ["N", 0.5754, 0.9009, 0.0688], ["O", 0.5844, 0.2826, 0.7143]]}, "structure_after_r2scan": {"lattice_angstrom": [[12.31, -0.035, 0.06], [-0.035, 11.905, -0.026], [0.06, -0.026, 12.178]], "sites_fractional": [["N", 0.6046, 0.0745, 0.4603], ["Mg", 0.9661, 0.0886, 0.3922], ["O", 0.3703, 0.1029, 0.1023], ["N", 0.5361, 0.774, 0.5063], ["O", 0.923, 0.6432, 0.8402], ["Zn", 0.766, 0.0871, 0.9906], ["N", 0.7633, 0.1946, 0.0983], ["Mg", 0.964, 0.6241, 0.4931], ["O", 0.7745, 0.2311, 0.8554], ["O", 0.632, 0.4859, 0.5718], ["O", 0.0176, 0.6333, 0.0531], ["Zn", 0.193, 0.2707, 0.7431], ["O", 0.4483, 0.7099, 0.2338], ["Mg", 0.7958, 0.5342, 0.8528], ["O", 0.4761, 0.59, 0.6997], ["O", 0.5006, 0.0546, 0.8642], ["Mg", 0.5123, 0.0228, 0.1677], ["O", 0.8208, 0.4516, 0.7223], ["Mg", 0.9672, 0.4321, 0.6663], ["N", 0.216, 0.5874, 0.2577], ["Zn", 0.8548, 0.4515, 0.2947], ["Mg", 0.7154, 0.8566, 0.1551], ["Mg", 0.686, 0.857, 0.9392], ["O", 0.424, 0.8394, 0.7283], ["O", 0.901, 0.4349, 0.512], ["Mg", 0.5243, 0.7228, 0.7845], ["Mg", 0.1022, 0.0436, 0.6521], ["Mg", 0.1809, 0.8115, 0.5068], ["Mg", 0.7127, 0.7737, 0.4972], ["Mg", 0.6073, 0.4138, 0.4319], ["N", 0.2003, 0.6738, 0.8223], ["Mg", 0.6594, 0.2963, 0.1757], ["Mg", 0.3658, 0.1252, 0.9252], ["Mg", 0.8483, 0.2929, 0.4432], ["O", 0.7761, 0.9168, 0.5464], ["N", 0.2921, 0.1236, 0.3775], ["O", 0.4312, 0.0441, 0.619], ["Zn", 0.3958, 0.7533, 0.59], ["Mg", 0.4484, 0.2629, 0.1384], ["O", 0.8246, 0.6701, 0.5655], ["O", 0.0376, 0.7561, 0.5714], ["Mg", 0.5146, 0.7358, 0.0885], ["Mg", 0.5415, 0.1788, 0.5911], ["Mg", 0.1313, 0.2866, 0.0207], ["Mg", 0.3348, 0.5735, 0.7724], ["Zn", 0.6962, 0.9644, 0.3856], ["Mg", 0.5164, 0.4798, 0.9805], ["O", 0.0962, 0.4355, 0.9561], ["O", 0.0736, 0.5286, 0.5928], ["N", 0.2745, 0.9748, 0.8935], ["O", 0.3667, 0.5126, 0.9307], ["Mg", 0.2287, 0.4762, 0.582], ["Mg", 0.9489, 0.9432, 0.8518], ["Zn", 0.1979, 0.2438, 0.4556], ["Mg", 0.2504, 0.4095, 0.892], ["Mg", 0.3948, 0.3791, 0.3958], ["Mg", 0.9674, 0.4771, 0.0499], ["O", 0.0331, 0.0678, 0.7949], ["Mg", 0.6212, 0.1555, 0.814], ["O", 0.1948, 0.1786, 0.6114], ["O", 0.9602, 0.3806, 0.1771], ["Mg", 0.5387, 0.7929, 0.3341], ["Mg", 0.3211, 0.9583, 0.7262], ["Mg", 0.0763, 0.5934, 0.9001], ["O", 0.0169, 0.294, 0.7295], ["O", 0.4879, 0.5162, 0.3987], ["O", 0.0139, 0.1712, 0.9952], ["Zn", 0.2977, 0.0745, 0.5365], ["O", 0.8133, 0.4719, 0.0056], ["O", 0.2167, 0.9397, 0.6044], ["N", 0.7164, 0.8182, 0.3211], ["Zn", 0.8093, 0.0945, 0.2215], ["Mg", 0.5216, 0.5991, 0.5347], ["Mg", 0.7473, 0.0798, 0.5532], ["Mg", 0.1421, 0.6663, 0.6641], ["Mg", 0.0585, 0.623, 0.2304], ["O", 0.9834, 0.9242, 0.3882], ["O", 0.809, 0.2284, 0.5857], ["Mg", 0.5084, 0.9451, 0.5005], ["Mg", 0.9449, 0.2016, 0.8466], ["O", 0.1536, 0.9982, 0.1648], ["Zn", 0.225, 0.8201, 0.8813], ["O", 0.398, 0.3884, 0.2291], ["Zn", 0.9636, 0.2043, 0.6126], ["Mg", 0.293, 0.7322, 0.2225], ["Mg", 0.7807, 0.5151, 0.5813], ["Mg", 0.2424, 0.4218, 0.2465], ["O", 0.9072, 0.8756, 0.7175], ["O", 0.0217, 0.7814, 0.2184], ["O", 0.7942, 0.9736, 0.8936], ["O", 0.9829, 0.0612, 0.5544], ["Mg", 0.5699, 0.4526, 0.7219], ["Mg", 0.9168, 0.2386, 0.1078], ["Mg", 0.6601, 0.1991, 0.3666], ["Mg", 0.7081, 0.3437, 0.9608], ["O", 0.8504, 0.9488, 0.1606], ["O", 0.5084, 0.2788, 0.4542], ["O", 0.182, 0.2828, 0.175], ["Mg", 0.0974, 0.78, 0.0768], ["Mg", 0.758, 0.9271, 0.7219], ["Zn", 0.3221, 0.6618, 0.9797], ["O", 0.8081, 0.1259, 0.3811], ["Mg", 0.2696, 0.9527, 0.0643], ["O", 0.4661, 0.9546, 0.3209], ["Mg", 0.1465, 0.0912, 0.8988], ["N", 0.2612, 0.7838, 0.0647], ["O", 0.2587, 0.4305, 0.7299], ["Mg", 0.5401, 0.959, 0.7294], ["Mg", 0.4619, 0.9037, 0.9369], ["O", 0.4677, 0.7337, 0.9344], ["O", 0.9755, 0.1328, 0.2235], ["O", 0.2311, 0.8333, 0.3527], ["N", 0.2705, 0.6594, 0.5532], ["Zn", 0.314, 0.9638, 0.3478], ["Mg", 0.9096, 0.7364, 0.983], ["N", 0.2277, 0.4018, 0.4293], ["Mg", 0.9969, 0.0093, 0.1039], ["O", 0.0176, 0.2604, 0.4195], ["O", 0.007, 0.8768, 0.9847], ["Mg", 0.2404, 0.1347, 0.2107], ["Mg", 0.7493, 0.3046, 0.7108], ["N", 0.2403, 0.2365, 0.8987], ["O", 0.5519, 0.1783, 0.2362], ["O", 0.6383, 0.483, 0.8694], ["Mg", 0.911, 0.7206, 0.6961], ["Mg", 0.4708, 0.5448, 0.2401], ["Zn", 0.2526, 0.6032, 0.4056], ["N", 0.7294, 0.3584, 0.327], ["O", 0.7594, 0.7388, 0.032], ["O", 0.9698, 0.5528, 0.3438], ["Zn", 0.7127, 0.5855, 0.0601], ["Zn", 0.0505, 0.2734, 0.2636], ["O", 0.5653, 0.3322, 0.0448], ["O", 0.5678, 0.5739, 0.1057], ["Mg", 0.4665, 0.1335, 0.3707], ["O", 0.6621, 0.0584, 0.6924], ["Mg", 0.0519, 0.4298, 0.4423], ["Mg", 0.1031, 0.8981, 0.2882], ["Mg", 0.9369, 0.9001, 0.549], ["O", 0.6407, 0.8341, 0.7884], ["Mg", 0.8872, 0.8452, 0.2858], ["N", 0.5777, 0.9006, 0.0689], ["O", 0.5872, 0.2842, 0.7151]]}, "notes_on_the_results": {"known_limit": "Against 12 measured cases on GaN and SiC, ten of this method's conduction edges were within about 0.8 eV, as often high as low. MgO's was about 3 eV too low, and that of an oxide of Al and Ti 1.5 eV too high. So a change in the barrier for electrons between insulators was no better than predicting none. "}, "run_times": ["r²SCAN and HSE06 on the channel's crystal in our DFT code (4 atoms): 11 s on 16 vCPUs (Intel Xeon).", "melt, quench and vibrations of the glass with PET-MAD, 6 runs (143 atoms): 3,394 to 4,141 s each on 4 vCPUs (AMD EPYC).", "r²SCAN relaxation of the glass in our DFT code, 6 runs (143 atoms): 198 to 308 s each on 16 vCPUs (AMD EPYC, Intel Xeon).", "levels of the glass in our DFT code, once with HSE06 and twice with dielectric-dependent PBE0, 6 runs (143 atoms): 400 to 1,102 s each on 16 vCPUs (AMD EPYC, Intel Xeon).", "melt and quench of the insulator on the channel with PET-MAD, 10 runs (327 atoms): 713 to 2,535 s each on 16 vCPUs (AMD EPYC, Intel Xeon).", "r²SCAN relaxation of the stack in our DFT code, 10 runs (417 atoms): 331 to 1,284 s each on 16 vCPUs (AMD EPYC, Intel Xeon)."]}